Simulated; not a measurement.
{"formula": "Y8ZnAl2", "space_group": "C2/m", "property": "magnetic ground state among collinear orders", "method": {"name": "r²SCAN", "program": "dft", "known_error": "On metals with no moment on V to Ni or in an f shell in our tests, it told rightly whether a magnet has a net moment or is an antiferromagnet in 4 of 7, gave moments to 7 of 18 that have no magnetic order, and made weak magnets' moments several times too large. Its competing phases and elements may have used any of our builds. Put on one zero, their energies agreed within 0.13 meV per atom in nine of ten, but about one magnetic run in fifty ended in another state."}, "notes": ["The moments are spins alone, and a site's is that within a sphere whose radius is about 0.4 of its atom's shortest bond.", "A label such as Y1 counts that element's sites, in the structure's order."], "caution": "Some of these results are doubtful; see the notes after them.", "structure": {"cell": {"a": 18.628, "b": 5.073, "c": 6.745, "beta": 104.91}, "sites": [["Y", "4i", 0.0928, 0, 0.4612], ["Y", "4i", 0.1561, 0, 0.9729], ["Y", "4i", 0.2924, 0, 0.6944], ["Y", "4i", 0.4778, 0, 0.22], ["Zn", "2a", 0, 0, 0], ["Al", "4i", 0.3154, 0, 0.2586]], "relaxed_in": "r²SCAN", "starting_structure": "a calculated one from the Alexandria database"}, "values": {"magnetic_order": "ferromagnetic", "kind_of_order_is_decided_in_this_method": false, "net_moment_μB_per_formula_unit": 1.25, "magnetisation_T": 0.047, "site_moments_μB": {"Y1": 0.03, "Y2": 0.12, "Y3": 0.05, "Y4": 0.06}, "spin_polarisation_at_fermi_level_percent": -4, "list_of_orders": [{"order": "parallel spins", "energy_meV_per_magnetic_atom": 0}, {"order": "no moments", "energy_meV_per_magnetic_atom": 2.6}]}, "ground_state": {"method": "r²SCAN", "program": "dft", "energy_above_hull_meV_per_atom": 51}, "notes_on_the_results": {"notes": ["By their coarse meshes of k-points, the list's energies can be several meV off.", "The polarisation is averaged over about 0.1 eV, and is negative since it favours the minority spin.", "The magnetic order is undecided, since the lowest states are too close to rank with confidence. One of them has no moments, and the values are for another. DFT often gives a metal weak moments that the real one lacks, so this one's may not be real.", "This is the lowest state found from eight collinear starts. The list's distances and energies, per magnetic atom, are from rougher runs with fewer k-points, on the structure relaxed from parallel spins. With the full k-points, and relaxed only where that promised a gain, the best other state lies 3.1 meV per magnetic atom higher. Most of the moment lies outside the spheres of the atoms that count as magnetic, so these energies aren't couplings between those atoms' spins. The atoms that count as magnetic here are half of the Y."]}}